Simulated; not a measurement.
{"formula": "Mn5Al8", "space_group": "I-43m", "property": "electric field gradients and quadrupole couplings", "method": {"name": "r²SCAN", "program": "dft", "known_error": "In our tests on 74 crystals, none a known magnet or with a U, 83 quadrupole couplings lay typically 10% from the measured ones, but small ones can be far off, and in four salts with nearly degenerate d orbitals Fe's Mössbauer splittings were mostly 1.6 to 3 times too large."}, "notes": ["The gradients are for atoms at rest. Vzz is the tensor's principal value of largest size. A coupling is the size of eQVzz/h, for the isotope's tabulated quadrupole moment Q (Stone, IAEA, INDC(NDS)-0833, 2021). A site's number counts its element's sites in the structure's order.", "The gradients are those of the magnetic state, whose order, uneven filling of the orbitals or slight distortion can give a site a gradient or an asymmetry that the structure's symmetry forbids. Where it makes a site's atoms differ, the largest is given. An NQR line leaves out the hyperfine field of that order, which would split it.", "The remaining notes are on the crystal's structure and ground state.", "r²SCAN can give a metal moments that are too large, or that the real one lacks, and can choose the wrong order.", "r²SCAN's large moments on Mn made several metals' volumes over 5% too large in our tests."], "caution": "Some of these results are doubtful; see the notes after them.", "structure": {"cell": {"a": 9.038}, "sites": [["Mn", "8c", 0.1737, 0.1737, 0.1737], ["Mn", "12e", 0.3536, 0, 0], ["Al", "8c", 0.3926, 0.3926, 0.3926], ["Al", "24g", 0.1869, 0.1869, 0.4678]], "relaxed_in": "r²SCAN", "starting_structure": "a calculated one from the Alexandria database"}, "values": {"sites": {"Mn1": {"Vzz_1e21_V_per_m2": 3.69, "asymmetry": 0.0, "isotope": "55Mn", "quadrupole_coupling_size_MHz": 29.4, "highest_NQR_line_MHz": 8.83}, "Mn2": {"Vzz_1e21_V_per_m2": 5.59, "asymmetry": 0.14, "isotope": "55Mn", "quadrupole_coupling_size_MHz": 44.6, "highest_NQR_line_MHz": 13.3}, "Al1": {"Vzz_1e21_V_per_m2": 2.69, "asymmetry": 0.0, "Vzz_axis": "along ⟨111⟩", "isotope": "27Al", "quadrupole_coupling_size_MHz": 9.55, "highest_NQR_line_MHz": 2.86}, "Al2": {"Vzz_1e21_V_per_m2": -2.44, "asymmetry": 0.48, "Vzz_axis": "towards a neighbouring Mn", "isotope": "27Al", "quadrupole_coupling_size_MHz": 8.65, "highest_NQR_line_MHz": 2.49}}}, "ground_state": {"method": "r²SCAN", "program": "dft", "energy_above_hull_meV_per_atom": 11, "magnetic_order": "antiferromagnetic"}, "notes_on_the_results": {"notes": ["By Löwdin's projections, Al1's p orbital along the axis of Vzz holds 0.68 electrons, and the two across it 0.88 each on average; Al2's p orbital along the axis of Vzz holds 0.89 electrons, and the two across it 0.76 each on average. These counts move charge from anions to cations, so they compare only between sites with like neighbours, and to about 0.03 electron. In our tests an imbalance of under 0.2 electron followed the gradient poorly.", "At Mn1 and Mn2, a coarser mesh of k-points may change the gradient by up to a quarter, or by 0.04 × 10²¹ V/m² where it is small."]}, "run_times": {"this_property": ["r²SCAN single point with electric field gradients, 2 runs (52 atoms, spin-polarised): 60 s (5×5×5 k-mesh) and 92 s (128 k-points) on 16 vCPUs (AMD EPYC).", "r²SCAN single point (52 atoms, 128 k-points, spin-polarised): 81 s on 16 vCPUs (AMD EPYC).", "Together these used 62 vCPU-minutes."]}}